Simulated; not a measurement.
{"formula": "Ru2HfAl", "space_group": "P4/mmm", "property": "plasma frequency and Fermi velocity", "method": {"name": "r²SCAN", "program": "The DFT code and BoltzTraP2 26.3.1", "known_error": "In our tests on 28 metals, its plasma frequencies missed the measured ones by 13% in the median and were mostly too high, most of all in the magnets Fe and FeSn, at 1.7 and 2.6 times the measured."}, "notes": ["BoltzTraP2 interpolated the bands from 756 irreducible k-points. The sums over the Fermi surface are at 300 K, without spin–orbit coupling. The plasma frequency is Drude's, unscreened. All electrons are taken to have one mean free path λ, which isn't calculated. Correlations that make electrons heavier are left out."], "structure": {"cell": {"a": 4.365, "c": 3.167}, "sites": [["Ru", "2e", 0, 0.5, 0.5], ["Hf", "1a", 0, 0, 0], ["Al", "1c", 0.5, 0.5, 0]], "relaxed_in": "r²SCAN", "starting_structure": "a calculated one from the Alexandria database"}, "values": {"plasma_frequency_eV": 5.32, "rms_fermi_velocity_1e5_m_per_s": 5.81, "resistivity_times_mean_free_path_1e-16_ohm_m2": 10.8, "lowest_plasma_frequency_eV": 4.8, "highest_plasma_frequency_eV": 6.23, "resistivity_times_mean_free_path_along_best_axis_1e-16_ohm_m2": 8.53, "resistivity_times_mean_free_path_along_worst_axis_1e-16_ohm_m2": 12.4}, "ground_state": {"method": "r²SCAN", "program": "dft", "energy_above_hull_meV_per_atom": 4, "magnetic_order": "none"}, "notes_on_the_results": {"notes": ["The plasma frequency is 4.80 eV in the ab plane and 6.23 along c, with a root mean square of 5.32. On their own k-mesh, these sums have 0.48 states per eV and atom at the Fermi level.", "The resistivity times λ is 12.4 × 10⁻¹⁶ Ω m² in the ab plane and 8.53 along c, with a harmonic mean of 10.8."]}, "run_times": {"this_property": ["r²SCAN single point with band energies, 5 runs (4 atoms, 700 k-points): from 8 s (bands at 125 k-points) to 14 s (bands at 756 k-points) on 4 vCPUs (AMD EPYC), summing to 55 s.", "BoltzTraP2, band interpolation and Boltzmann transport, 3 runs (4 atoms, 5 bands): from 7 s (125 irreducible k-points) to 9 s (756 irreducible k-points) on 4 vCPUs (Intel Xeon), summing to 24 s.", "Together these used 5.3 vCPU-minutes."]}}